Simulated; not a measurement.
{"formula": "Ba5As2OSe", "space_group": "Cmc2_1", "property": "electric field gradients and quadrupole couplings", "method": {"name": "r²SCAN+rVV10", "program": "dft", "known_error": "In our tests on 74 crystals, 83 quadrupole couplings of various elements lay typically 10% from the measured ones, and within 25% four times in five, though small ones can be far off."}, "notes": ["The gradients are for atoms at rest. Vzz is the tensor's principal value of largest size. A coupling is the size of eQVzz/h, for the isotope's tabulated quadrupole moment Q (Stone, IAEA, INDC(NDS)-0833, 2021). A site's number counts its element's sites in the structure's order."], "caution": "Some of these results are doubtful; see the notes after them.", "values": {"sites": {"Ba1": {"Vzz_1e21_V_per_m2": -14.7, "asymmetry": 0.37, "isotope": "137Ba", "quadrupole_coupling_size_MHz": 83.9, "highest_NQR_line_MHz": 42.9}, "Ba2": {"Vzz_1e21_V_per_m2": 10.0, "asymmetry": 0.34, "isotope": "137Ba", "quadrupole_coupling_size_MHz": 57.2, "highest_NQR_line_MHz": 29.1}, "Ba3": {"Vzz_1e21_V_per_m2": -2.83, "asymmetry": 0.03, "isotope": "137Ba", "quadrupole_coupling_size_MHz": 16.1, "highest_NQR_line_MHz": 8.06}, "Ba4": {"Vzz_1e21_V_per_m2": 12.0, "asymmetry": 0.28, "isotope": "137Ba", "quadrupole_coupling_size_MHz": 68.7, "highest_NQR_line_MHz": 34.8}, "Ba5": {"Vzz_1e21_V_per_m2": 10.3, "asymmetry": 0.05, "isotope": "137Ba", "quadrupole_coupling_size_MHz": 58.7, "highest_NQR_line_MHz": 29.4}, "As1": {"Vzz_1e21_V_per_m2": -1.34, "asymmetry": 0.89, "Vzz_axis": "along a", "isotope": "75As", "quadrupole_coupling_size_MHz": 10.1, "highest_NQR_line_MHz": 5.67}, "As2": {"Vzz_1e21_V_per_m2": 4.02, "asymmetry": 0.61, "Vzz_axis": "towards a neighbouring Ba", "isotope": "75As", "quadrupole_coupling_size_MHz": 30.3, "highest_NQR_line_MHz": 16.0}, "O": {"Vzz_1e21_V_per_m2": 1.43, "asymmetry": 0.51, "isotope": "17O", "quadrupole_coupling_size_MHz": 0.883, "highest_NQR_line_MHz": 0.253}, "Se": {"Vzz_1e21_V_per_m2": 0.95, "asymmetry": 0.9}}}, "structure": {"cell": {"a": 4.717, "b": 18.728, "c": 13.606}, "sites": [["Ba", "4a", 0, 0.0092, 0], ["Ba", "4a", 0, 0.2831, 0.2987], ["Ba", "4a", 0, 0.3418, 0.6241], ["Ba", "4a", 0, 0.3506, 0.9826], ["Ba", "4a", 0, 0.4775, 0.2335], ["As", "4a", 0, 0.1052, 0.2993], ["As", "4a", 0, 0.1463, 0.6529], ["O", "4a", 0, 0.4767, 0.5663], ["Se", "4a", 0, 0.1806, 0.96]], "relaxed_in": "r²SCAN+rVV10", "starting_structure": "a calculated one from the Alexandria database"}, "ground_state": {"method": "r²SCAN+rVV10", "program": "dft", "energy_above_hull_meV_per_atom": 46, "magnetic_order": "none"}, "notes_on_the_results": {"notes": ["By Löwdin's projections, As1's p orbital along the axis of Vzz holds 1.36 electrons, and the two across it 1.35 each on average; As2's p orbital along the axis of Vzz holds 1.34 electrons, and the two across it 1.35 each on average. These counts move charge from anions to cations, so they compare only between sites with like neighbours, and to about 0.03 electron. In our tests an imbalance of under 0.2 electron followed the gradient poorly.", "Where the asymmetry is near 1, Vzz's sign and axis say little.", "The remaining notes are on the crystal's structure and ground state.", "At its size, the gap in r²SCAN+rVV10 is typically 20 to 40% too narrow, by our tests, and can be under half the real one."]}, "run_times": {"this_property": ["r²SCAN+rVV10 single point with electric field gradients (18 atoms, 80 k-points): 25 s on 16 vCPUs (AMD EPYC).", "r²SCAN+rVV10 single point (18 atoms, 80 k-points): 34 s on 16 vCPUs (AMD EPYC).", "Together these used 16 vCPU-minutes."]}}